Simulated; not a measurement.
{"formula": "Ca2TiSnSi2O10", "space_group": "P-1", "property": "point defect", "of": {"defect": "Al on Si's site"}, "method": {"name": "DD-RSH-CAM supercell at one k-point, with the atoms held where r²SCAN left them after a search in PBEsol, and corrected for its size", "program": "VASP 6.6.1, with our DFT code for the band gap and the permittivities, and pydefect 0.10.1 for the correction", "known_error": "Four deep acceptors' levels were 0.4 to 1.2 eV deeper than measured."}, "notes": ["Charges from +3 to −1 were calculated, in a supercell of 80 atoms whose images lie 10.1 Å apart. There, at one mean-value k-point, away from Γ, VASP relaxed 16 defect structures with PBEsol, and then, with r²SCAN, the best at each charge that the defect held. A relaxation stops, often at its first step in the second functional, once it is predicted to gain under 4 meV more in the first or 8 meV in the second, and that gain is counted. One that runs out of steps may have up to 50 meV left. The size correction (after Kumagai and Oba) uses a static permittivity of 11 to 21 by axis.", "Only the nearest neighbours are listed, so longer bonds may be left out.", "The remaining notes are on the crystal's structure and ground state.", "In a wide-gap oxide of Ti, V, Nb, Ta, Mo or W, the gap in r²SCAN is typically 0 to 15% below the measured edge of absorption, by our tests."], "caution": "Some of these results are doubtful; see the notes after them.", "values": {"host_band_gap_eV": 7.09, "stable_charges": null, "transition_levels": [{"charges": "+2/0", "above_valence_band_eV": null, "below_conduction_band_eV": null}, {"charges": "0/-1", "above_valence_band_eV": 2.23, "below_conduction_band_eV": 4.86}]}, "structure": {"cell": {"a": 5.462, "b": 5.534, "c": 7.132, "alpha": 104.47, "beta": 103.35, "gamma": 106.02}, "sites": [["Ca", "2i", 0.3334, 0.6666, 0.2245], ["Ti", "1a", 0, 0, 0], ["Sn", "1b", 0, 0, 0.5], ["Si", "2i", 0.3211, 0.6837, 0.7513], ["O", "2i", 0.0799, 0.9243, 0.2405], ["O", "2i", 0.1001, 0.6843, 0.8735], ["O", "2i", 0.2682, 0.3871, 0.5994], ["O", "2i", 0.3222, 0.8879, 0.6206], ["O", "2i", 0.386, 0.2418, 0.0783]], "relaxed_in": "r²SCAN", "starting_structure": "a calculated one from the Materials Project"}, "ground_state": {"method": "r²SCAN", "program": "our DFT code", "energy_above_hull_meV_per_atom": 1, "magnetic_order": "none"}, "notes_on_the_results": {"notes": ["VASP then ran DD-RSH-CAM on five of the defect's structures and on the perfect cell, with the atoms held. Those are the states that were stable in r²SCAN or might become so, and the hybrid hasn't tested any other charge. The valence-band top is the perfect cell's highest level, moved by r²SCAN's step from its k-point to the true top, and the gap of 7.1 eV is DD-RSH-CAM's by our DFT code. These values leave out spin–orbit coupling, which hardly changes the ground state's gap. DD-RSH-CAM's share of exact exchange falls from 100% at short range to 28% at long range, which is the inverse of the crystal's electronic permittivity, and is half way between at 0.3 Å. Where a band edge is made of d levels whose shell isn't full, DD-RSH-CAM's gap can be far too wide: by 1 to 3 eV in the monoxides from MnO to NiO (Liu et al., 2020, J. Phys.: Condens. Matter 32, 015502). In our tests it is 0.7 eV too wide in TiO₂, whose shell is empty, and in LiCoO₂, whose cobalt has no moment, it is 6.5 eV where HSE06 gives 4.2.", "The study in r²SCAN has these doubts. The closed shell at a charge of +1 came out unstable beside a stable open one, from whose structure it wasn't started. So a lower form or spin of it may have been missed, and its energy and levels aren't settled. By this method a hole also traps itself in the perfect crystal, by 1.06 eV, so no more than the rest of its depth binds it to the defect. The hybrid ran only on its structures, so a level beside a charge of +1 isn't settled here either.", "As the Fermi level rises through the gap, the defect's charge seems to go from +2 to 0, then −1. (+2/0) isn't settled, and came out 2.01 eV above the valence-band top and 5.09 eV below the conduction-band bottom. It takes more than one electron at once (negative U), and there the charge +1 lies 0.39 eV higher. (0/−1) lies 2.23 eV above the valence-band top and 4.86 eV below the conduction-band bottom.", "Counting from the valence-band top, the study from r²SCAN's energies, in HSE06's gap of 5.0 eV, has (+2/0) unsettled at 0.57 eV; (0/−1) at 1.25 eV. That puts (0/−1) 3.79 eV below HSE06's conduction-band bottom. That study's energy at a charge of 0 isn't plain r²SCAN's, whose self-interaction tends to spread a carrier. The trapped hole's energy is taken from its orbital, as calculated in the same structure without that carrier. Not all of that study's levels are settled.", "At a charge of −1, it has 4 O at 1.73 to 1.77 Å, where Si had 4 O at 1.64 Å. At a charge of 0, with one unpaired electron and 74% of the atoms' spin on one O, it has 4 O at 1.74 to 1.77 Å, where Si had 4 O at 1.64 Å. At a charge of +2, with one unpaired electron and 78% of the atoms' spin on one O, it has 4 O at 1.70 to 1.82 Å, where Si had 4 O at 1.64 Å (of which 1 O is now 2.42 Å away), and lies 1.0 Å off the site, and one O atom has moved 1.6 Å off its site, and two O have formed a bond of 1.37 Å.", "At a charge of 0, DD-RSH-CAM leaves a force of 2.2 eV/Å, net of any in the perfect cell, on an atom, so that state might gain up to some tenths of an eV by relaxing. With self-interaction taken out, the study in r²SCAN traps a hole 1.25 eV from the valence-band top, at a charge of 0. Methods can differ by half an eV or more on such a carrier, even on one structure."]}, "run_times": {"this_property": ["Our DFT code, r²SCAN DFPT permittivity and Born charges with their ground state (16 atoms, 60 k-points, further k-points of its own for the field's response): 12 s on 16 vCPUs (Intel Xeon).", "Our DFT code, RPA@r²SCAN dielectric matrix at one q-point with its ground state (16 atoms, 4 k-points, 792 empty bands, 150 eV screening cutoff): 30 s on 16 vCPUs (Intel Xeon).", "Our DFT code, DD-RSH-CAM single point (16 atoms, 36 k-points): 59 s on 16 vCPUs (Intel Xeon).", "Our DFT code, DD-RSH-CAM's screened stand-in single point with band energies (16 atoms, 36 k-points, bands at 6 k-points): 1.7 min on 16 vCPUs (Intel Xeon).", "Our DFT code, r²SCAN single point (16 atoms, 60 k-points): 14 s on 4 vCPUs (Intel Xeon).", "Our DFT code, HSE06 single point with band energies (16 atoms, 36 k-points, bands at 6 k-points): 74 s on 16 vCPUs (AMD EPYC).", "Our DFT code, r²SCAN single point with band energies (16 atoms, 120 k-points, bands at 4 k-points): 10 s on 16 vCPUs (AMD EPYC).", "Our DFT code, r²SCAN DFPT Γ-point phonons, permittivity and Born charges with their ground state (16 atoms, 60 k-points, further k-points of its own for the field's response): 32 s on 16 vCPUs (AMD EPYC).", "pydefect, finite-size charge corrections, 24 runs: 2 to 5 s each on 4 vCPUs (AMD EPYC), summing to 64 s.", "Its runs, timed or not, include those on the perfect crystal, and the semilocal search for the defect's structures."]}}